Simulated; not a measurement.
{"formula": "Cu2AuSbSe4", "space_group": "I-42m", "property": "relaxed structure and formation energy", "method": {"name": "r²SCAN", "program": "dft", "known_error": "On compounds other than oxides and halides in our tests, it missed measured formation enthalpies by 0.06 eV per atom and volumes by 1.6% on average. Its competing phases and elements may have used any of our builds. Put on one zero, their energies agreed within 0.13 meV per atom in nine of ten, but about one magnetic run in fifty ended in another state."}, "notes": ["A learned potential took the relaxation's first steps, and DFT finished it. No distortion of lower symmetry was looked for, except any that an order of spins or orbitals brings, so the crystal may be unstable against one.", "The values with spin–orbit coupling rest on a further run, with no atom moved. All the others leave it out.", "The hull is built from a list of measured and predicted phases of these elements, in the same method. Most of those were relaxed by a learned potential and then loosely by DFT, which in a few left the potential's cell as it was.", "In our tests the cohesive energies of 22 transition metals missed by 0.4 eV per atom on average, and a compound carries its elements' errors in proportion.", "The states at the Fermi level are averaged over about 0.1 eV.", "The formation energy is relative to fcc Cu, fcc Au, rhombohedral Sb and trigonal Se.", "Our list of phases has no other structure of this formula, so none was compared.", "r²SCAN puts Cu's and Ag's filled d levels too high, so such a compound's gap is typically 0.6 to 1.1 eV too narrow, and can close."], "structure": {"cell": {"a": 5.807, "c": 11.374}, "sites": [["Cu", "4d", 0, 0.5, 0.25], ["Au", "2a", 0, 0, 0], ["Sb", "2b", 0, 0, 0.5], ["Se", "8i", 0.2495, 0.2495, 0.1398]], "relaxed_in": "r²SCAN", "before_relaxation": {"source": "a calculated one from the Alexandria database", "space_group": "I-42m", "cell": {"a": 5.864, "c": 11.549}, "sites": [["Cu", "4d", 0, 0.5, 0.25], ["Au", "2a", 0, 0, 0], ["Sb", "2b", 0, 0, 0.5], ["Se", "8i", 0.2473, 0.2473, 0.1402]]}}, "values": {"formation_energy_eV_per_atom": -0.144, "energy_above_hull_meV_per_atom": 69, "cohesive_energy_eV_per_atom": 3.13, "band_gap_eV": 0.0, "states_at_fermi_level_per_eV_per_atom": 0.17, "unenhanced_sommerfeld_coefficient_mJ_per_K2_per_mol_of_atoms": 0.39, "density_g_per_cm3": 6.6, "volume_Å3_per_atom": 23.97, "magnetic_order": "none", "formation_energy_with_spin_orbit_eV_per_atom": -0.139, "band_gap_with_spin_orbit_eV": 0.0, "states_at_fermi_level_with_spin_orbit_per_eV_per_atom": 0.16, "dimensions_of_bonding": 3, "is_polar": false, "nearest_neighbours_Å": {"Cu–Se": 2.41, "Au–Se": 2.59, "Sb–Se": 2.6}, "neighbours": {"Cu": "4 Se at 2.41 Å [CuSe₄ tetrahedron, angles 106 to 117°]", "Au": "4 Se at 2.59 Å [AuSe₄ tetrahedron, angles 104 to 112°]", "Sb": "4 Se at 2.60 Å [SbSe₄ tetrahedron, angles 105 to 112°]", "Se": "2 Cu at 2.41 Å, 1 Au at 2.59 Å and 1 Sb at 2.60 Å"}, "lowest_mixture_of_other_formulas": [{"formula": "Cu3SbSe4", "space_group": "I-42m", "share_of_atoms": 0.667, "formation_energy_eV_per_atom": -0.232, "structure_is_from": "the Materials Project"}, {"formula": "AuSe", "space_group": "C2/m", "share_of_atoms": 0.208, "formation_energy_eV_per_atom": -0.132, "structure_is_from": "the Materials Project"}, {"formula": "Sb2Se3", "space_group": "Pnma", "share_of_atoms": 0.104, "formation_energy_eV_per_atom": -0.287, "structure_is_from": "the Materials Project"}, {"formula": "Au", "share_of_atoms": 0.021}], "energy_above_that_mixture_meV_per_atom": 69}, "notes_on_the_results": {"notes": ["Through its 4 Se, Cu shares corners with 4 Cu (Cu–Se–Cu 117°), 4 Au and 4 Sb. Through its 4 Se, Au shares corners with 8 Cu and 4 Sb. Through its 4 Se, Sb shares corners with 8 Cu and 4 Au.", "No lower state came from starting with parallel spins.", "It has no gap, as the valence and conduction bands overlap, by at least 0.31 eV.", "With spin–orbit coupling it has no gap, as the valence and conduction bands overlap by at least 0.33 eV. Without it there is none, as they overlap by at least 0.31 eV. The two overlaps come from different k-points, so a change in them needn't all be the coupling's."]}, "run_times": {"relaxation_and_ground_state": ["The learned potential PET-MAD, first guess at the structure, which DFT may not use (8 atoms): 15 s on 4 vCPUs (AMD EPYC).", "r²SCAN single point, 5 runs (8 atoms): from 12 s (200 k-points, light settings) to 23 s (432 k-points) on 4 vCPUs (AMD EPYC), summing to 86 s.", "r²SCAN relaxation (8 atoms, 200 k-points, 5 steps): 24 s on 4 vCPUs (AMD EPYC).", "r²SCAN single point with band energies, 3 runs (8 atoms, 245 k-points): from 15 s (bands at 11 k-points) to 29 s (bands at 105 k-points) on 4 vCPUs (AMD EPYC), summing to 59 s.", "r²SCAN single point with band energies (8 atoms, 245 k-points, bands at 336 k-points): 22 s on 16 vCPUs (AMD EPYC).", "r²SCAN single point with density of states (8 atoms, 5×5×5 k-mesh, 10×10×10 k-mesh for the density of states): 22 s on 4 vCPUs (AMD EPYC).", "r²SCAN+SOC single point with density of states (8 atoms, 5×5×5 k-mesh, 10×10×10 k-mesh for the density of states): 23 s on 16 vCPUs (AMD EPYC).", "r²SCAN+SOC single point with band energies (8 atoms, 5×5×5 k-mesh, bands at 11 k-points): 14 s on 16 vCPUs (AMD EPYC).", "Together these used 29 vCPU-minutes."]}}